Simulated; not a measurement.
{"formula": "ThU4O10", "space_group": "C2", "property": "band gap", "method": {"name": "HSE06, without phonons or spin–orbit coupling", "program": "dft", "known_error": "In our tests on four magnetic dioxides of actinides, HSE06 missed the measured gap by 0.3 eV on average."}, "notes": ["The least direct gap is taken within one spin.", "Spin–orbit coupling, which is left out, splits a partly filled f shell, and may change this gap markedly.", "Coordinates of k are in the reciprocal axes of the conventional cell.", "The remaining notes are on the crystal's structure and ground state.", "The ground state's moments on uranium are the spins alone, without the orbital moments that spin–orbit coupling brings. The real moments on uranium, and their order, may be quite different, or they may vanish.", "An order of f orbitals can distort a crystal far more here than it really does.", "r²SCAN+U can choose the wrong magnetic order, or give one to a crystal that really has none."], "caution": "The crystal's structure or ground state is in some doubt; see the notes after the results.", "values": {"band_gap_eV": 2.54, "gap_type": "indirect", "valence_top_at": "Γ", "conduction_bottom_at": "zone-boundary point k = (0.5, 0.5, −0.5)", "least_direct_gap_eV": 2.7, "least_direct_gap_at": "zone-boundary point k = (0.5, 0.5, −0.5)", "band_gap_with_spin_orbit_eV": null, "sizes_of_the_largest_moments_within_atomic_spheres_μB": {"U": 1.71}}, "structure": {"cell": {"a": 27.703, "b": 3.904, "c": 3.903, "beta": 98.02}, "sites": [["Th", "2a", 0, 0, 0], ["U", "4c", 0.1012, 0.4839, 0.6149], ["U", "4c", 0.2003, 0.9859, 0.2153], ["O", "4c", 0.0514, 0.005, 0.5481], ["O", "4c", 0.0514, 0.5028, 0.0449], ["O", "4c", 0.1507, 0.4604, 0.1859], ["O", "4c", 0.1508, 0.9604, 0.6859], ["O", "4c", 0.25, 0.0102, 0.7491]], "relaxed_in": "r²SCAN+U (U = 1 eV on uranium)", "starting_structure": "a calculated one from the Materials Project"}, "ground_state": {"method": "r²SCAN+U", "program": "dft", "energy_above_hull_meV_per_atom": 6, "band_gap_eV": 1.24, "band_gap_with_spin_orbit_eV": 1.11, "magnetic_order": "ferromagnetic", "kind_of_order_is_decided_in_this_method": false}, "notes_on_the_results": {"notes": ["Both edges belong to the majority spin.", "HSE06 with spin–orbit coupling isn't set up here for magnets. The change that the coupling makes in r²SCAN+U would leave a gap of 2.41 eV, but what it does to this partly filled shell there needn't hold in HSE06.", "The remaining notes are on the crystal's structure and ground state.", "The crystal's relaxation began in space group I4/mmm with 15 atoms in the primitive cell, and didn't keep that symmetry.", "The magnetic order is undecided, since an order that lay near or below parallel spins in rougher runs has no final run on this structure."]}, "run_times": {"this_property": ["HSE06 single point with band energies, 2 runs (15 atoms, 42 k-points, bands at 7 k-points, spin-polarised): 10 to 12 min each on 16 vCPUs.", "PBEsol+U single point, 2 runs (15 atoms, 20 k-points, spin-polarised): 31 s to 5.3 min each on 4 vCPUs (Intel Xeon).", "PBEsol+U search for the lowest filling of the orbitals (15 atoms, 20 k-points, spin-polarised, light settings): 3.0 min on 4 vCPUs (Intel Xeon).", "Together these used 6.5 vCPU-hours."]}}